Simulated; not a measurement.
{"formula": "Sr(VO)2(PO4)2", "space_group": "Fdd2", "property": "phonon spectrum", "method": {"name": "harmonic phonons by finite displacements in r²SCAN+U", "program": "The DFT code for the forces and phonopy 4.13 for the dynamical matrices, with our own scripts for the force constants, their interpolation and the sums", "known_error": "In our tests of r²SCAN on magnetic insulators, mostly with a U, the highest optical frequency at Γ, without any longitudinal shift, was typically 1% from the measured one and at worst 35% (17 crystals), and the entropy, which lacks the spins' part, up to 22% too low (4). Those tests had phonopy's usual interpolation, and not this one, which hasn't been tested against measurement. It's least sure for the softest sound waves, which it can make too stiff or too soft, and so for the displacements, above all in layers, chains or molecules."}, "notes": ["The force constants are from frozen waves at 5 distinct wavevectors, on a superlattice that is at least 13 Å across.", "The LO–TO splitting is from Born charges and ε∞ found by perturbation theory with PBEsol+U, on the crystal as relaxed in PBEsol+U, with a U of 2.4 eV on V, so the longitudinal modes and the highest frequency are less sure than the rest.", "The optical frequencies at Γ are without the shift of the longitudinal modes.", "The sums over the modes are given whether or not the crystal survives to each temperature, and leave out anharmonicity, thermal expansion and the spins' part.", "An instability between the calculated wavevectors could be missed, as could a weak one to a uniform strain.", "The Debye temperature is that of a Debye spectrum with the same mean frequency, and can lie far from the usual one, which rests on the sound waves.", "Wavevectors q are in the reciprocal axes of the conventional cell. After ≡ comes the shortest equivalent one.", "The remaining notes are on the crystal's structure and ground state.", "r²SCAN+U can choose the wrong magnetic order, or give one to a crystal that really has none.", "A U can give moments to a compound with one d electron that really has none, as it does the metal SrVO₃, and VO₂, whose ions really pair."], "caution": "The crystal's structure or ground state is in some doubt; see the notes after the results.", "values": {"has_imaginary_modes": false, "highest_frequency_cm-1": 1140, "optical_frequencies_at_gamma_cm-1": [88, 93, 97, 103, 113, 113, 142, 143, 167, 175, 187, 189, 193, 202, 209, 211, 213, 216, 220, 228, 234, 234, 253, 255, 259, 260, 271, 274, 276, 282, 289, 290, 291, 293, 298, 304, 306, 319, 329, 332, 334, 338, 346, 356, 358, 415, 418, 425, 434, 448, 453, 480, 486, 496, 515, 534, 539, 566, 576, 591, 593, 594, 603, 609, 612, 614, 617, 810, 821, 963, 966, 968, 971, 972, 975, 984, 991, 998, 1011, 1019, 1021, 1023, 1037, 1045, 1072, 1092, 1127], "highest_longitudinal_frequency_at_gamma_cm-1": 1129, "frequencies_at_zone_boundary_cm-1": {"q = (0, 1, 0)": [56, 56, 83, 83, 104, 104, 110, 110, 140, 140, 150, 150, 156, 156, 191, 191, 200, 200, 204, 204, 220, 220, 234, 234, 247, 247, 264, 264, 268, 268, 271, 271, 278, 278, 288, 288, 297, 297, 310, 310, 326, 326, 341, 341, 351, 351, 377, 377, 412, 412, 430, 430, 454, 454, 500, 500, 506, 506, 536, 536, 570, 570, 594, 594, 601, 601, 614, 614, 621, 621, 815, 815, 962, 962, 973, 973, 978, 978, 987, 987, 1001, 1001, 1021, 1021, 1036, 1036, 1084, 1084, 1133, 1133], "q = (1/2, 1/2, 1/2)": [81, 83, 94, 99, 100, 109, 130, 141, 146, 149, 162, 170, 171, 179, 185, 191, 198, 200, 203, 210, 213, 215, 221, 224, 236, 244, 247, 257, 262, 265, 271, 272, 278, 282, 289, 296, 301, 304, 309, 322, 323, 332, 336, 344, 349, 351, 353, 385, 392, 417, 433, 436, 439, 443, 483, 486, 488, 497, 552, 558, 560, 563, 587, 594, 600, 602, 609, 616, 620, 630, 815, 923, 925, 969, 971, 972, 975, 977, 991, 997, 1003, 1007, 1019, 1021, 1025, 1030, 1077, 1103, 1111, 1129], "q = (1, 0, 0)": [88, 88, 115, 115, 126, 126, 136, 136, 148, 148, 151, 151, 165, 165, 185, 185, 196, 196, 208, 208, 225, 225, 228, 228, 240, 240, 255, 255, 260, 260, 275, 275, 283, 283, 285, 285, 299, 299, 319, 319, 324, 324, 344, 344, 359, 359, 378, 378, 403, 403, 420, 420, 445, 445, 484, 484, 489, 489, 535, 535, 574, 574, 586, 586, 592, 592, 610, 610, 634, 634, 919, 919, 930, 930, 972, 972, 976, 976, 988, 988, 1009, 1009, 1022, 1022, 1034, 1034, 1097, 1097, 1104, 1104], "q = (0, 0, 1) ≡ (1, 1, 0)": [89, 89, 105, 105, 119, 119, 132, 132, 138, 138, 166, 166, 181, 181, 183, 183, 196, 196, 198, 198, 215, 215, 240, 240, 249, 249, 254, 254, 271, 271, 276, 276, 278, 278, 292, 292, 296, 296, 308, 308, 337, 337, 346, 346, 357, 357, 364, 364, 388, 388, 420, 420, 444, 444, 482, 482, 493, 493, 535, 535, 575, 575, 594, 594, 597, 597, 607, 607, 635, 635, 923, 923, 923, 923, 972, 972, 975, 975, 1006, 1006, 1014, 1014, 1022, 1022, 1025, 1025, 1042, 1042, 1140, 1140]}, "dispersion_cm-1": {"(ζ, 0, 0)": {"ζ = 0": [0, 0, 0, 88, 93, 103, 103, 113, 113, 142, 146, 167, 175, 188, 189, 193, 202, 209, 212, 213, 216, 220, 228, 234, 235, 253, 255, 259, 260, 274, 276, 281, 284, 289, 290, 293, 298, 300, 304, 317, 329, 332, 333, 334, 346, 356, 358, 370, 415, 418, 425, 434, 448, 453, 479, 486, 497, 515, 534, 539, 566, 578, 591, 593, 594, 603, 609, 612, 614, 620, 821, 880, 963, 966, 968, 971, 972, 975, 984, 998, 1011, 1012, 1019, 1021, 1037, 1045, 1072, 1092, 1101, 1127], "ζ = 1/2*": [55, 68, 80, 106, 107, 109, 116, 122, 130, 150, 153, 163, 165, 177, 183, 190, 204, 205, 206, 211, 215, 224, 230, 230, 237, 247, 256, 256, 260, 272, 275, 277, 284, 284, 289, 292, 295, 304, 309, 321, 322, 332, 334, 347, 348, 358, 359, 380, 407, 417, 422, 426, 447, 448, 479, 487, 494, 501, 534, 538, 569, 577, 586, 590, 593, 598, 608, 610, 623, 632, 858, 896, 955, 956, 971, 972, 973, 974, 980, 999, 1011, 1013, 1016, 1021, 1035, 1041, 1081, 1098, 1103, 1116], "ζ = 1": [88, 88, 115, 115, 126, 126, 136, 136, 148, 148, 151, 151, 165, 165, 185, 185, 196, 196, 208, 208, 225, 225, 228, 228, 240, 240, 255, 255, 260, 260, 275, 275, 283, 283, 285, 285, 299, 299, 319, 319, 324, 324, 344, 344, 359, 359, 378, 378, 403, 403, 420, 420, 445, 445, 484, 484, 489, 489, 535, 535, 574, 574, 586, 586, 592, 592, 610, 610, 634, 634, 919, 919, 930, 930, 972, 972, 976, 976, 988, 988, 1009, 1009, 1022, 1022, 1034, 1034, 1097, 1097, 1104, 1104]}, "(0, ζ, 0)": {"ζ = 0": [0, 0, 0, 88, 93, 97, 103, 113, 123, 142, 143, 167, 175, 187, 189, 193, 202, 209, 211, 216, 216, 220, 228, 234, 234, 253, 259, 260, 265, 271, 276, 279, 282, 289, 290, 291, 293, 298, 306, 306, 319, 329, 334, 338, 340, 346, 358, 395, 415, 418, 430, 448, 451, 453, 479, 496, 503, 515, 534, 539, 566, 576, 591, 593, 603, 609, 610, 612, 617, 621, 810, 821, 963, 966, 968, 971, 972, 978, 984, 991, 1001, 1011, 1019, 1023, 1037, 1045, 1072, 1091, 1127, 1129], "ζ = 1/2*": [39, 39, 78, 81, 93, 99, 108, 109, 117, 140, 141, 164, 174, 177, 192, 196, 196, 199, 207, 210, 221, 222, 230, 235, 245, 250, 250, 259, 269, 271, 274, 276, 279, 284, 290, 293, 293, 300, 304, 308, 323, 331, 331, 342, 346, 354, 357, 392, 413, 420, 421, 443, 453, 454, 489, 497, 503, 514, 535, 538, 567, 574, 592, 593, 602, 608, 609, 613, 620, 621, 811, 819, 961, 966, 971, 972, 974, 977, 983, 991, 1000, 1009, 1020, 1020, 1036, 1041, 1076, 1090, 1130, 1132], "ζ = 1": [56, 56, 83, 83, 104, 104, 110, 110, 140, 140, 150, 150, 156, 156, 191, 191, 200, 200, 204, 204, 220, 220, 234, 234, 247, 247, 264, 264, 268, 268, 271, 271, 278, 278, 288, 288, 297, 297, 310, 310, 326, 326, 341, 341, 351, 351, 377, 377, 412, 412, 430, 430, 454, 454, 500, 500, 506, 506, 536, 536, 570, 570, 594, 594, 601, 601, 614, 614, 621, 621, 815, 815, 962, 962, 973, 973, 978, 978, 987, 987, 1001, 1001, 1021, 1021, 1036, 1036, 1084, 1084, 1133, 1133]}, "(0, 0, ζ)": {"ζ = 0": [0, 0, 0, 88, 93, 97, 105, 113, 113, 143, 151, 167, 175, 187, 189, 193, 203, 209, 211, 213, 216, 220, 229, 234, 234, 253, 255, 259, 260, 271, 274, 277, 282, 289, 290, 291, 298, 304, 306, 308, 319, 329, 332, 338, 343, 346, 356, 413, 415, 418, 425, 434, 451, 453, 480, 486, 496, 515, 534, 554, 566, 576, 593, 594, 599, 603, 609, 612, 614, 617, 810, 850, 963, 968, 971, 972, 975, 983, 988, 991, 998, 1011, 1021, 1022, 1023, 1045, 1072, 1092, 1122, 1127], "ζ = 1/2*": [85, 96, 98, 99, 106, 115, 133, 135, 141, 149, 154, 164, 176, 176, 185, 193, 195, 199, 209, 209, 211, 213, 216, 226, 227, 231, 256, 259, 260, 273, 274, 279, 280, 283, 294, 294, 297, 306, 310, 317, 329, 329, 330, 343, 346, 350, 353, 383, 403, 411, 430, 435, 440, 441, 483, 488, 488, 499, 552, 559, 562, 563, 590, 591, 601, 602, 608, 614, 620, 632, 847, 868, 961, 962, 968, 969, 973, 979, 996, 998, 1000, 1010, 1020, 1020, 1022, 1024, 1071, 1106, 1110, 1133], "ζ = 1": [89, 89, 105, 105, 119, 119, 132, 132, 138, 138, 166, 166, 181, 181, 183, 183, 196, 196, 198, 198, 215, 215, 240, 240, 249, 249, 254, 254, 271, 271, 276, 276, 278, 278, 292, 292, 296, 296, 308, 308, 337, 337, 346, 346, 357, 357, 364, 364, 388, 388, 420, 420, 444, 444, 482, 482, 493, 493, 535, 535, 575, 575, 594, 594, 597, 597, 607, 607, 635, 635, 923, 923, 923, 923, 972, 972, 975, 975, 1006, 1006, 1014, 1014, 1022, 1022, 1025, 1025, 1042, 1042, 1140, 1140]}}, "density_of_states": {"bin_width_cm-1": 100, "percent_of_modes": [4, 15, 22, 13, 10, 8, 5, 0, 2, 9, 9, 2]}, "mean_frequency_cm-1": 475, "mean_frequency_by_element_cm-1": {"Sr": 136, "V": 319, "P": 642, "O": 506}, "debye_temperature_of_the_mean_frequency_K": 910, "widest_gap_cm-1": 172, "branch_groups": [{"branches": 54, "range_cm-1": [0, 454], "kinetic_energy_percent": {"O": 62, "V": 20, "Sr": 11}}, {"branches": 4, "range_cm-1": [479, 515], "kinetic_energy_percent": {"O": 88}}, {"branches": 4, "range_cm-1": [534, 578], "kinetic_energy_percent": {"O": 73, "P": 24}}, {"branches": 8, "range_cm-1": [585, 638], "kinetic_energy_percent": {"O": 76, "P": 21}}, {"branches": 20, "range_cm-1": [810, 1140], "kinetic_energy_percent": {"O": 71, "P": 24}}], "zero_point_energy_meV_per_atom": 88.3, "vibrational_free_energy_meV_per_atom": {"50 K": 88, "100 K": 87, "200 K": 80, "298 K": 67, "600 K": -5, "1000 K": -153}, "vibrational_entropy_J_per_K_mol_atoms": {"50 K": 0.7, "100 K": 3.4, "200 K": 10.0, "298 K": 15.9, "600 K": 29.5, "1000 K": 41.1}, "isochoric_heat_capacity_J_per_K_mol_atoms": {"50 K": 1.9, "100 K": 6.3, "200 K": 12.8, "298 K": 16.6, "600 K": 21.8, "1000 K": 23.6}, "isochoric_specific_heat_at_298_K_J_per_g_K": 0.605, "mean_on_site_force_constant_N_per_m": {"Sr": 122, "V": 436, "P": 984, "O": 329}, "rms_displacement_along_one_axis_at_298_K_Å": {"Sr": 0.085, "V": 0.064, "P": 0.061, "O": 0.083}, "rms_displacement_along_one_axis_at_0_K_Å": {"Sr": 0.041, "V": 0.038, "P": 0.038, "O": 0.056}, "rms_displacement_by_axis_at_298_K_Å": {"Sr": {"a": 0.085, "b": 0.092, "c": 0.077}, "V": {"a": 0.065, "b": 0.064, "c": 0.064}, "P": {"a": 0.064, "b": 0.058, "c": 0.061}, "O": {"a": 0.083, "b": 0.081, "c": 0.084}}}, "structure": {"cell": {"a": 11.894, "b": 15.987, "c": 7.257}, "sites": [["Sr", "8a", 0, 0, 0], ["V", "16b", 0.1108, 0.1185, 0.6052], ["P", "16b", 0.0001, 0.2094, 0.9949], ["O", "16b", 0.002, 0.084, 0.4934], ["O", "16b", 0.0102, 0.151, 0.8274], ["O", "16b", 0.0132, 0.3469, 0.6659], ["O", "16b", 0.103, 0.2324, 0.485], ["O", "16b", 0.1055, 0.2654, 0.0053]], "relaxed_in": "r²SCAN+U (U = 1 eV on V)", "starting_structure": "a measured one from the Crystallography Open Database"}, "ground_state": {"method": "r²SCAN+U", "program": "dft", "energy_above_hull_meV_per_atom": 0, "magnetic_order": "ferromagnetic", "kind_of_order_is_decided_in_this_method": false}, "notes_on_the_results": {"notes": ["For the interpolation, each force constant, apart from the dipoles' part, which is summed by Ewald's method, is shared among its pair's periodic images, with weights that fall as the seventh power of their distance, and the shares are then adjusted to meet Born and Huang's conditions of rotational invariance and zero stress. That leaves the modes at the superlattice's own wavevectors as they were calculated.", "The zone's boundary is listed only where a wave doubles the cell. The softest mode there has 47% of its kinetic energy on Sr, 29% on O and 17% on V. Sr moves furthest.", "The forces are those of its calculated ferromagnetic order at 0 K.", "The dispersion's lines are in the reciprocal axes of the conventional cell, and run from Γ up to the wave that doubles the primitive cell. A point with * is interpolated, which is least sure for the lowest branches, and can make a real mode imaginary, or an imaginary one real. At ζ = 0 the longitudinal modes have their shift for that direction.", "The remaining notes are on the crystal's structure and ground state.", "The magnetic order is undecided, since the lowest states are too close to rank with confidence.", "The gap depends on the order: in r²SCAN+U and on the same k-points, another state, with opposed spins and no net moment, has a gap that is 0.12 eV wider."]}, "run_times": {"this_property": ["r²SCAN+U single point, 206 runs (spin-polarised): from 45 s (30 atoms, 96 k-points) to 5.8 min (60 atoms, 48 k-points) on 16 vCPUs (AMD EPYC), summing to 7.4 h.", "PBEsol+U single point, 2 runs (30 atoms, 32 k-points, spin-polarised): 40 to 41 s each on 4 vCPUs (AMD EPYC).", "PBEsol+U single point (30 atoms, 135 k-points, spin-polarised): 37 s on 16 vCPUs (AMD EPYC).", "PBEsol+U search for the lowest filling of the orbitals (30 atoms, 12 k-points, spin-polarised, light settings): 72 s on 4 vCPUs (AMD EPYC).", "PBEsol+U relaxation (30 atoms, 32 k-points, spin-polarised, 6 steps): 33 s on 16 vCPUs (AMD EPYC).", "PBEsol+U single point with band energies, 3 runs (30 atoms, 135 k-points, spin-polarised): from 51 s (bands at 23 k-points) to 71 s (bands at 65 k-points) on 16 vCPUs (AMD EPYC), summing to 3.0 min.", "PBEsol+U DFPT permittivity and Born charges with their ground state (30 atoms, 48 k-points, 96-point k-mesh for the field's response in a reduced basis, spin-polarised): 11 min on 16 vCPUs (AMD EPYC).", "phonopy, phonon spectrum and thermal properties from given force constants (30 atoms): 11 s on 4 vCPUs (AMD EPYC).", "phonopy, phonon spectrum and thermal properties from given force constants (30 atoms): 98 s on 1 vCPU (Intel Xeon).", "phonopy, phonon density of states from given force constants (30 atoms): 32 s on 1 vCPU (Intel Xeon).", "phonopy, phonon dispersion from given force constants (30 atoms): 2 s on 1 vCPU (Intel Xeon).", "Together these used 122 vCPU-hours."]}}